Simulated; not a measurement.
{"material": "amorphous Hf₅₂Si₂₈La₁₄Ti₆ oxide", "nominal_atomic_percent": {"Hf": 17.75, "La": 4.78, "O": 65.87, "Si": 9.56, "Ti": 2.05}, "how_its_cells_were_made": "The learned potential PET-MAD-S 1.6 cooled 6 melts of about 100 atoms (starting temperature 4300 to 4500 K) at 94 to 98 K/ps, with its pressure corrected to DFT's, to 45% of their starting temperature, and then to 300 K in a few ps. VASP, in r²SCAN+rVV10 without spin, then relaxed each glass's atoms and volume at 0 K. Springs kept the hot anions from pairing. So fast a quench leaves more disorder than a real glass has, and the composition may really crystallise or unmix.", "cell": "Number 3 of 6. One cell's values scatter about the glass's.", "atoms_in_the_cell": {"Hf": 18, "La": 4, "O": 66, "Si": 10, "Ti": 2}, "structure": {"method": "A learned potential's quench, last relaxed in r²SCAN+rVV10 by our DFT code.", "cubic_cell_side_angstrom": 10.802, "positions_angstrom": {"Hf": [[8.63, 0.7, 4.96], [3.47, 4.22, 4.29], [6.34, 2.85, 4.07], [6.66, 5.55, 2.36], [4.92, 7.24, 4.47], [1.04, 2.47, 6.15], [4.99, 7.76, 7.96], [1.98, 3.57, 0.6], [10.71, 10.4, 7.09], [10.39, 9.47, 3.31], [10.18, 0.97, 0.99], [5.12, 10.52, 4.54], [9.76, 3.34, 2.99], [8.84, 7.71, 8.76], [8.12, 8.36, 5.29], [9.04, 3.56, 6.77], [1.64, 6.1, 9.68], [2.21, 1.3, 2.78]], "La": [[2.5, 0.23, 9.58], [7.44, 8.87, 1.35], [7.2, 2.62, 10.63], [4.24, 3.75, 7.73]], "O": [[5.47, 6.71, 9.54], [7.17, 6.48, 4.92], [10.6, 10.22, 5.13], [5.94, 7.39, 2.76], [2.77, 3.45, 2.67], [9.67, 5.43, 6.29], [4.72, 9.67, 8.54], [10.35, 3.26, 4.99], [0.32, 3.64, 7.77], [1.27, 6.92, 6.08], [9.67, 7.85, 10.53], [5.1, 6.08, 6.45], [7.85, 4.04, 3.21], [0.49, 10.46, 10.52], [8.45, 6.79, 2.19], [7.37, 9.01, 9.64], [9.52, 1.2, 3.18], [0.06, 6.58, 8.39], [5.09, 0.28, 6.39], [3.7, 7.81, 1.33], [8.37, 9.57, 3.7], [2.42, 3.99, 5.99], [1.62, 7.98, 10.39], [0.22, 7.79, 2.14], [0.68, 2.48, 1.89], [9.66, 7.97, 6.79], [4.37, 1.52, 8.52], [8.17, 10.07, 6.27], [0.27, 4.64, 10.3], [1.82, 1.5, 4.64], [7.11, 5.1, 0.47], [9.37, 9.92, 8.54], [4.12, 1.02, 3.35], [3.8, 8.98, 3.68], [9.53, 9.84, 1.47], [0.89, 10.65, 2.37], [9.02, 3.21, 8.91], [10.52, 5.2, 2.81], [5.91, 2.47, 2.02], [4.76, 2.99, 5.29], [6.7, 0.8, 4.11], [2.76, 4.35, 9.54], [9.11, 2.72, 1.11], [0.62, 2.22, 10.13], [5.42, 4.9, 3.92], [7.22, 4.55, 6.88], [7.81, 2.53, 5.46], [2.97, 6.98, 8.2], [5.74, 0.7, 10.79], [4.79, 5.37, 1.41], [2.22, 5.65, 0.95], [6.06, 8.79, 5.07], [8.51, 0.57, 10.47], [1.5, 9.14, 7.53], [3.21, 10.4, 1.31], [6.9, 0.54, 8.38], [5.97, 4.15, 9.21], [3.28, 6.21, 3.45], [3.19, 1.95, 0.62], [7.98, 6.03, 9.14], [7.02, 7.43, 7.25], [9.85, 7.52, 4.25], [9.82, 1.45, 6.64], [3.69, 8.18, 6.18], [1.38, 0.95, 7.53], [5.49, 9.95, 2.11]], "Si": [[4.0, 9.21, 2.07], [3.51, 6.25, 1.77], [8.0, 10.48, 9.24], [6.76, 5.97, 6.4], [2.29, 7.87, 6.94], [10.62, 6.61, 6.75], [10.61, 3.4, 9.31], [5.31, 0.32, 7.97], [9.95, 6.68, 2.83], [6.58, 5.52, 9.8]], "Ti": [[0.24, 8.75, 0.41], [4.83, 1.07, 1.4]]}}, "density": {"method": "The volume that VASP's r²SCAN+rVV10 gave after the learned potential's quench.", "known_error": "It was 4% from the measured density (root mean square) in 45 oxide glasses and dense films.", "g_per_cm3": 6.85}, "thermal_conductivity": {"method": "Calculated by the harmonic theory of Allen and Feldman, in r²SCAN+rVV10 without spin, by our plane-wave PAW DFT code. That relaxed the cell's atoms again at its volume, to 0.003 eV/Å, and found its force constants by perturbation theory, at 500 eV and Γ. They were interpolated to 4×4×4 wavevectors, with the long-ranged forces of the Born charges. A mode's diffusivity sums its couplings to the others by the heat flux, and we gave that sum's delta function a Gaussian's standard deviation of 1.2 meV, which is four spacings of the lower half of the modes. The modes have Bose–Einstein statistics, and the structure is frozen at every temperature. Anharmonicity, the long free paths of sound waves, any electrons' heat and a film's interfaces are left out.", "known_error": "It usually reads low, and it failed its check on films. For about 55 bulk oxide glasses at room temperature, it gave a median 0.8 of the measured value, and 0.65 to 1.1 for eight in ten. About a quarter of those were measured as diffusivities, which we multiplied by our own heat capacities. For 19 oxide and nitride films the median was 0.8 too, but that range was 0.5 to 1.6, and it predicted the changes between one laboratory's films no better than assuming none. In–Zn and In–Ga–Zn oxides read 0.45 to 0.75, and no oxide of Hf or Zr could be checked. Other temperatures are nearly unchecked, and the cold values can be much lower still, as Si₃N₄'s was at 100 K.", "at_300_k_w_per_m_k": 0.701, "along_x_y_and_z_at_300_k_w_per_m_k": [0.663, 0.746, 0.694], "by_temperature_w_per_m_k": {"100 K": 0.349, "150 K": 0.479, "200 K": 0.576, "250 K": 0.648, "300 K": 0.701, "400 K": 0.77, "500 K": 0.81, "600 K": 0.835}}, "dielectric_response": {"method": "Perturbation theory in r²SCAN+rVV10 by our DFT code, on a shifted 2×2×2 mesh, with the ions' part from the harmonic modes at Γ. One soft mode can dominate that part in a cell.", "known_error": "These weren't themselves checked against measurements. In 356 oxide cells both constants were a median 2% above those of a method in VASP, whose static constant erred by about 25% against measured oxides. That one was 1.6 to 1.8 times too high for five of nine films with much La or Zr, and only 0.4 to 0.6 of the four highest measured constants, those of Nb₂O₅, SrTa₂O₆, LaLuO₃ and a bismuth borate.", "electronic_dielectric_constant": 3.79, "static_dielectric_constant": 16.1, "mean_born_charges_e": {"Hf": 4.78, "La": 4.33, "O": -2.22, "Si": 3.45, "Ti": 4.24}}, "run_times": ["r²SCAN+rVV10 relaxation, perturbation theory with a field and Allen–Feldman sums in our DFT code (100 atoms): 707 s on 16 vCPUs (AMD EPYC)."]}